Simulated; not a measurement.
{"molecule": "GaH(NMe3)", "what": "The cross section and rate for the ionisation of hydrido(trimethylamine)gallium by electrons, with its polarisability, in the gas", "formula": "C3H10GaN", "ligands": {"NMe3": "trimethylamine"}, "about": "Each species is calculated as one molecule in vacuum, in its lowest form found. Molecules are chosen to fill series, and some have never been made.", "series": ["The ions of MH(NMe3), in the gas", "The ions of Ga(NMe3)X, in the gas", "The ions of GaHL (L neutral), in the gas", "The ions of GaHₙ(NMe3), in the gas"], "method": {"structure": "The lowest form found of the neutral, a singlet, from starts that the learned potential OrbMol-v2 proposed. It was relaxed in ωB97X-D3(BJ), in PySCF.", "cross_section": "The binary-encounter-Bethe (BEB) model of Kim and Rudd (Phys. Rev. A 50, 3954), a formula with no fitted constant, on the binding and kinetic energies of Hartree–Fock orbitals from PySCF 2.15.1. Those are in def2-TZVP. The level with the largest share (99%) of the orbital that ωB97X-D3(BJ)'s ion lacks is moved to ωB97M-V's vertical ionisation energy, as is any that lies above that, and the others keep Hartree–Fock's energies, which are often too deep. The rates depend strongly on those levels, so they're rougher than the peak. It's the total over all the ions that a collision gives, but leaves out excitation followed by autoionisation. Orbitals of like energies are listed together. Atoms beyond Ne have that basis uncontracted, and SBKJC core potentials, after Huo and Kim (Chem. Phys. Lett. 319, 576). Ionisation from those cores is left out.", "on_G₀W₀'s_levels": "The same sum, on ωB97X-D3(BJ)'s orbitals in that basis, with their binding energies from PySCF's G₀W₀ (density-fitted, by analytic continuation), and with no level moved. Each estimates a band of the photoelectron spectrum, without spin–orbit coupling, though beyond about 20 eV a real band often breaks up into satellites. Levels that DFT puts deeper than 40 eV only keep DFT's energies, and are marked so. A level's make-up is Löwdin's, in the free atoms' orbitals.", "dipole_and_polarisability": "ωB97M-V without its VV10 term, in PySCF, with all electrons in x2c-TZVPPall and diffuse functions. The polarisability is the electronic part alone, from the dipole in small static fields."}, "checks_against_measurements": ["On 13 measured peak cross sections of main-group molecules (etchants, CO2 and halides of Si, Ga, Ge and Sn), BEB on Hartree–Fock's levels is off by a mean of 1.54 Å² (20.6%), and it misses the limits that were set beforehand (20% in values, 50% in their differences, and 85% of those with the right sign). Its mean signed error is -9.8%, and its largest is 3.71 Å². Its differences between related molecules are 38% off, and 10 of the 11 that are clearly not zero have the right sign. On those 13, BEB on G₀W₀'s levels is off by 22.7%, and misses the limits too. On 7 more (alcohols, oxides of nitrogen and C2H2), which are too few to judge, the two are off by 12.5% and 20.6%, or 16.1% and 19.5% with a rough value for SiMe4.", "The rates, and the cross sections away from the peak, aren't checked.", "On 240 measured photoelectron bands up to 20 eV, of 50 small closed-shell molecules with no metal (matched in order), G₀W₀ is off by a mean of 0.24 eV (1.6%) and at most 1.0 eV, which passes the limit of 3% that was set beforehand. On 58 measured first bands of closed shells, many with heavy atoms, G₀W₀ is off by a mean of 0.15 eV (1.3%) and at most 0.5 eV, which passes the limit of 3% that was set beforehand. Radicals' aren't checked.", "On 16 measured polarisabilities (of hydrides, halides, three metallocenes and OsO4), ωB97M-V is off by a mean of 0.31 Å³ (3.6%), which passes the limit of 6% that was set beforehand, as do its trends. It had no case like this one, so this counts as unchecked."], "vertical_ionisation_energy_eV": {"ωB97M-V": 7.07, "PBE0-D3(BJ)": 6.93, "r²SCAN-D4": 6.91, "B2GP-PLYP-D3(BJ)": 6.96, "CCSD(T)": 7.11}, "Hartree–Fock_orbitals_[binding_eV,kinetic_eV,electrons]": [[6.9, 18.3, 2, "moved to the ionisation energy"], [10.7, 37.1, 2], [13.2, 22.5, 2], [14.4, 35.4, 4], [14.7, 29.5, 2], [15.6, 27.8, 4], [17.9, 31.1, 4], [18.7, 26.5, 2], [22.7, 38.6, 2], [26.6, 37.2, 4], [30.4, 352.2, 10], [34.4, 47.3, 2], [121.6, 166.7, 6], [177.7, 88.7, 2], [306.6, 435.9, 6], [424.5, 601.9, 2]], "BEB_cross_section_Å²": {"8 eV": 0.395, "10 eV": 1.23, "12 eV": 2.04, "15 eV": 3.3, "20 eV": 6.17, "30 eV": 10.4, "50 eV": 13.8, "70 eV": 14.4, "100 eV": 14.0, "200 eV": 11.1, "500 eV": 6.63, "1000 eV": 4.09}, "its_peak": {"eV": 71, "Å²": 14.4}, "BEB_rate_coefficient_for_Maxwellian_electrons_m³_per_s": {"kT = 2 eV": {"value": 1.3e-15, "with_the_methods'_highest_and_lowest_ionisation_energies": [1.3e-15, 1.4e-15]}, "kT = 3 eV": {"value": 6.2e-15, "with_the_methods'_highest_and_lowest_ionisation_energies": [6.1e-15, 6.7e-15]}, "kT = 5 eV": {"value": 2.7e-14, "with_the_methods'_highest_and_lowest_ionisation_energies": [2.7e-14, 2.9e-14]}, "kT = 10 eV": {"value": 1.1e-13, "with_the_methods'_highest_and_lowest_ionisation_energies": [1.1e-13, 1.2e-13]}}, "on_G₀W₀'s_levels": {"G₀W₀_levels_[binding_eV,kinetic_eV,electrons,make-up]": [[7.0, 20.5, 2, "43% Ga 4p, 30% Ga 4s"], [9.8, 40.9, 2, "46% N 2p, 30% H 1s"], [12.5, 22.6, 2, "50% Ga 4s, 33% H 1s"], [13.6, 35.5, 4, "50% C 2p, 30% H 1s"], [13.9, 30.4, 2, "57% C 2p, 40% H 1s"], [14.7, 28.6, 4, "60% C 2p, 35% H 1s"], [16.6, 32.1, 4, "50% C 2p, 23% H 1s"], [17.1, 26.5, 2, "46% C 2p, 25% N 2p"], [20.4, 40.3, 2, "36% H 1s, 24% C 2s"], [23.6, 57.9, 2, "44% C 2s, 28% H 1s"], [23.7, 83.9, 2, "40% C 2s, 26% H 1s"], [24.7, 337.8, 8, "94% Ga 3d"], [25.0, 352.8, 2, "99% Ga 3d"], [29.4, 47.4, 2, "43% N 2s, 25% C 2s"], [103.7, 165.7, 6, "100% Ga 3p", "DFT's"], [154.6, 87.9, 2, "100% Ga 3s", "DFT's"], [280.6, 435.5, 6, "99% C 1s", "DFT's"], [393.3, 601.4, 2, "100% N 1s", "DFT's"]], "BEB_cross_section_Å²": {"8 eV": 0.385, "10 eV": 1.2, "12 eV": 2.1, "15 eV": 3.64, "20 eV": 6.96, "30 eV": 11.6, "50 eV": 15.2, "70 eV": 15.9, "100 eV": 15.3, "200 eV": 12.1, "500 eV": 7.29, "1000 eV": 4.51}, "its_peak": {"eV": 70, "Å²": 15.9}, "BEB_rate_coefficient_for_Maxwellian_electrons_m³_per_s": {"kT = 2 eV": 1.3e-15, "kT = 3 eV": 6.6e-15, "kT = 5 eV": 3e-14, "kT = 10 eV": 1.3e-13}, "agreement": "Its first level, at 7.05 eV, is within 1% of ωB97M-V's vertical ionisation energy. Its peak is 10% above that on Hartree–Fock's levels, and its rate at kT = 3 eV is 6% above theirs."}, "in_ωB97M-V": {"dipole_moment_D": 3.86, "mean_polarisability_Å³": 14.0}, "atoms_in_ωB97X-D3(BJ)_Å": "Ga 0.000 0.000 0.000; H -1.649 -0.043 -0.373; C -1.549 1.513 2.227; N -0.570 1.918 1.217; C -1.145 2.875 0.271; C 0.640 2.456 1.842; H -2.437 1.104 1.726; H -1.846 2.363 2.871; H -1.113 0.729 2.865; H -2.042 2.437 -0.187; H -0.413 3.088 -0.525; H -1.411 3.829 0.766; H 0.421 3.368 2.431; H 1.082 1.697 2.503; H 1.379 2.699 1.064", "run_times": ["ωB97X-D3(BJ) relaxations of a neutral species, with its vibrations, and its single points in four functionals and with spin–orbit coupling, and its ions at that structure, its Hartree–Fock orbitals and its dipole in small fields, in PySCF (15 atoms): 464 s on 4 vCPUs (AMD EPYC).", "ωB97X-D3(BJ) single points of a neutral and its cation, with the neutral's Hartree–Fock orbitals and G0W0 levels, in PySCF (15 atoms): 86 s on 4 vCPUs (AMD EPYC)."]}